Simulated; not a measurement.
{"formula": "La2Cu3Au2", "space_group": "C2/m", "property": "Bader charges", "method": {"name": "r²SCAN, with Bader's analysis of the density", "program": "our DFT code", "known_error": "In our tests on over 100 crystals, our DFT code's and VASP's mean charges of an element differed by 0.01 e in the median, and by about 0.3 e at most, in perchlorates, where our DFT code's match a calculation with all the electrons."}, "notes": ["Sites are numbered by element in the order of the structure's list, and are given only where an element's atoms differ by 0.05 e or more.", "A Bader charge is not an oxidation state: in a salt it's usually smaller, and in an alloy it also counts how the atoms share the space.", "Our own script averages the atoms' charges, and gives any maximum of the density on a bond between two like atoms of a non-metal or metalloid to those atoms.", "Electrons between the atoms, as in an electride, count as an atom's unless the density has a maximum there.", "The values leave out spin–orbit coupling."], "structure": {"cell": {"a": 10.476, "b": 4.381, "c": 6.731, "beta": 105.16}, "sites": [["La", "4i", 0.334, 0, 0.2758], ["Cu", "2a", 0, 0, 0], ["Cu", "4i", 0.0604, 0, 0.3738], ["Au", "4i", 0.3822, 0, 0.806]], "relaxed_in": "r²SCAN", "starting_structure": "a calculated one from the Alexandria database"}, "values": {"mean_charges_e": {"La": 1.58, "Cu": -0.3, "Au": -1.13}, "charges_of_unlike_sites_e": {"Cu1": -0.08, "Cu2": -0.41}, "mean_basin_volumes_Å3": {"La": 22.5, "Cu": 16.8, "Au": 26.8}}, "ground_state": {"method": "r²SCAN", "program": "our DFT code", "energy_above_hull_meV_per_atom": 64, "magnetic_order": "none"}, "run_times": {"this_property": ["Our DFT code, r²SCAN single point with Bader charges (7 atoms, 576 k-points): 74 s on 4 vCPUs (Intel Xeon)."]}}